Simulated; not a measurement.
{"guest": "F", "face": "Mo₃Si(110)", "about": "F on the face and between the atoms under it. That bears on whether it gathers at the face of a growing film of Mo3Si, or is buried in it. The face was cut from the crystal with a = 4.89 Å, with Si outermost.", "coverage": "3 F atoms in the cell, or 4.4 on each nm². One goes under the face while the others stay on their sites.", "method": "Plane-wave PAW DFT in VASP 6.6.1, with its usual datasets at 450 eV. rev-vdW-DF2 made the structures, from the proposals of the learned potential PET-MAD. RPBE, BEEF-vdW and r²SCAN+rVV10 are single points on those, with all lengths scaled to each one's own lattice. The face is an ideal one, in a small cell with no other defect, and energies are electronic unless they say otherwise. The slab is Mo36Si16, 10.1 Å thick with its lowest 16 atoms held, in a cell of 0.68 nm² by 23.9 Å. Its k-mesh is 3×3 for structures and 4×4 shifted for energies, which are extrapolated from a Gaussian smearing of 0.2 eV, and have a dipole correction. The slab's runs have no spin, and each state was tested for a magnet from one start in rev-vdW-DF2. Against rev-vdW-DF2's, lengths are +0.8% in RPBE, +0.4% in BEEF-vdW, -0.2% in r²SCAN+rVV10. A depth is measured from the surface that a ball of radius 4 Å traces as it rolls over the film's nuclei. An atom is on the face where that is negative, shallow down to 2.15 Å, and deep from there to 4.3 Å.", "search": "PET-MAD relaxed 64 layers on the lone atom's sites, and DFT 2 of them. The layer is the lowest whose atoms all stay apart and on the face. The atom that goes under is PET-MAD's most weakly bound, among those whose removal moves no other by over 0.9 Å, if there are any. PET-MAD relaxed 459 starts of that atom, on the face and under it, and found 49 minima that leave the other atoms on their sites. DFT relaxed the lowest few of each zone, and also started in up to three shallow holes where PET-MAD has no minimum. A zone's state is the lowest that ended there. Any structure in which whole planes of the film had slid was set aside, even if lower, since these values are for the unfaulted film. PET-MAD then tried 96 bands between near minima, and 48 pushes of the atom. A top is the highest saddle that DFT converged on the lowest route that was found between two states, and was followed down on both sides. A route may begin at any site on the face whose depth is less than −0.8 Å, since moves along the face are taken to be easier. A lower state or route may exist, and a hop this near the face needn't have the bulk's barrier.", "known_errors": ["Our check against measurements, mostly quoted ones, had only lone atoms in pure metals, with no halogen and only two on a lattice site. It added the interstitials' zero-point energies. For the deepest H's energy against the enthalpy of solution in the bulk, in 14 cases (H), rev-vdW-DF2 was off by a mean 0.11 eV (24% of their mean size), and by 21% in the changes between them, which met our mark. The first figure is 42% in RPBE, 52% in BEEF-vdW and 23% in r²SCAN+rVV10. For the face's state against the deepest, beside the enthalpy of segregation, in 15 cases (C, S, Si and H), rev-vdW-DF2 was off by a mean 0.29 eV (23% of their mean size), and by 56% in the changes between them, which missed our mark. The first figure is 25% in RPBE, 25% in BEEF-vdW and 30% in r²SCAN+rVV10. Those on a lattice site were off by 0.70 eV (50%) and 0.75 eV (79%), against measurements that we had marked beforehand as weak.", "For the barriers against measured ones, most of which are of diffusion in the bulk and were set beside the inner hop's, in 15 cases (C, H, N and O), rev-vdW-DF2 was off by a mean 0.24 eV (18% of their mean size), and by 34% in the changes between them, which missed our mark. The first figure is 17% in RPBE, 19% in BEEF-vdW and 19% in r²SCAN+rVV10.", "In random samples, the differences between a case's states and tops moved by a mean 0.01 eV (1% of their mean size) and at most 0.10 eV, in 174 cases, with two more k-points each way in rev-vdW-DF2. Lone atoms' formation energies then moved by a mean 0.01 eV (1% of their mean size) and at most 0.14 eV, in 171 cases. The Bader charges' grid wasn't tested.", "Our DFT code, a second code with its own datasets, differed on the energies between states and tops by a mean 0.02 eV (1% of their mean size) and at most 0.14 eV, in 122 cases, and in r²SCAN+rVV10 by a mean 0.02 eV (1% of their mean size) and at most 0.15 eV, in 122 cases. It didn't repeat the formation energies.", "On lattice sites, a larger slab moved those differences in rev-vdW-DF2 by a mean 0.11 eV (13% of their mean size) and at most 0.53 eV, in 18 cases, and the formation energies by a mean 0.09 eV (5% of their mean size) and at most 0.59 eV, in 20 cases.", "Between the atoms, a larger slab moved those differences in rev-vdW-DF2 by a mean 0.08 eV (4% of their mean size) and at most 0.37 eV, in 9 cases, and the formation energies by a mean 0.05 eV (4% of their mean size) and at most 0.20 eV, in 9 cases.", "With three times the starts, on the same potential, 1 of 119 states and 1 of 15 tops were new or over 0.05 eV lower."], "states": {"on the face": {"mean_formation_energy_eV": {"from": "HF less ½ H2, in the gas", "rev-vdW-DF2": -1.14, "RPBE": -0.96, "BEEF-vdW": -1.14, "r²SCAN+rVV10": -1.21, "range": "0.25 eV, 22% of their mean size", "signs": "agree"}, "in_rev-vdW-DF2": {"depth_Å": -1.64, "height_over_the_clean_face's_outermost_atoms_Å": 1.74, "nearest_neighbours_Å": {"Si": [1.64]}, "nearest_other_guest_Å": 3.68, "bader_charge_e": -0.84, "largest_move_of_a_film_atom_Å": 0.16, "strain_energy_of_the_film_without_its_guests_on_the_structures_mesh_eV": 0.37, "wavenumbers_cm-1": "95 120 606", "it_and_its_neighbours_Å": "F 0.00 0.00 1.74; Si -0.33 0.21 0.15; F 0.83 -3.62 1.73; F 3.66 0.40 1.73"}}, "shallow": {"energy_over_that_on_the_face_eV": {"rev-vdW-DF2": 4.98, "RPBE": 5.3, "BEEF-vdW": 5.18, "r²SCAN+rVV10": 5.15, "range": "0.32 eV, 6% of their mean size", "signs": "agree"}, "in_rev-vdW-DF2": {"depth_Å": 1.95, "height_over_the_clean_face's_outermost_atoms_Å": -2.62, "nearest_neighbours_Å": {"Si": [1.84], "Mo": [2.11, 2.12, 2.14]}, "nearest_other_guest_Å": 5.61, "bader_charge_e": -0.92, "largest_move_of_a_film_atom_Å": 0.54, "strain_energy_of_the_film_without_its_guests_on_the_structures_mesh_eV": 2.32, "wavenumbers_cm-1": "337 367 478", "it_and_its_neighbours_Å": "F 0.00 0.00 -2.62; Si -1.44 -0.92 -3.31; Mo 0.99 0.94 -4.22; Mo -0.60 2.02 -2.33; Mo 1.21 -0.93 -1.12; F 4.16 1.58 1.77; F 1.47 -2.84 1.98"}}, "deep": {"energy_over_that_on_the_face_eV": {"rev-vdW-DF2": 5.22, "RPBE": 5.53, "BEEF-vdW": 5.43, "r²SCAN+rVV10": 5.4, "range": "0.31 eV, 6% of their mean size", "signs": "agree"}, "in_rev-vdW-DF2": {"depth_Å": 3.79, "height_over_the_clean_face's_outermost_atoms_Å": -4.47, "nearest_neighbours_Å": {"Si": [1.84], "Mo": [2.07, 2.13, 2.13]}, "nearest_other_guest_Å": 7.23, "bader_charge_e": -0.93, "largest_move_of_a_film_atom_Å": 0.58, "strain_energy_of_the_film_without_its_guests_on_the_structures_mesh_eV": 2.29, "wavenumbers_cm-1": "326 372 490", "it_and_its_neighbours_Å": "F 0.00 0.00 -4.47; Si 0.28 -0.19 -2.66; Mo 1.16 -0.82 -5.98; Mo -0.56 1.98 -4.99; Mo -2.06 -0.13 -4.99; F -2.95 2.09 1.83; F 2.84 -2.06 1.86"}}}, "run_times": ["rev-vdW-DF2 single points on a crystal at several volumes in VASP (8 atoms): 710 s on 16 vCPUs (AMD EPYC).", "RPBE single points on a crystal at several volumes in VASP (8 atoms): 120 s on 16 vCPUs (AMD EPYC).", "BEEF-vdW single points on a crystal at several volumes in VASP (8 atoms): 517 s on 16 vCPUs (Intel Xeon).", "r²SCAN+rVV10 single points on a crystal at several volumes in VASP (8 atoms): 455 s on 16 vCPUs (AMD EPYC).", "a search with the learned potential PET-MAD, 9 runs (52 to 55 atoms): 15 to 3,178 s each on 16 vCPUs (AMD EPYC, Intel Xeon).", "rev-vdW-DF2 relaxation of a slab in VASP, with the learned potential PET-MAD choosing the steps, 24 runs (52 to 55 atoms): 603 to 4,809 s each on 16 vCPUs (AMD EPYC, Intel Xeon).", "rev-vdW-DF2 single point on a slab in VASP, with Bader's charges by critic2, 8 runs (52 to 55 atoms): 709 to 1,117 s each on 16 vCPUs (AMD EPYC, Intel Xeon).", "RPBE, BEEF-vdW and r²SCAN+rVV10 single points on a slab in VASP, 6 runs (52 to 55 atoms): 1,858 to 4,808 s each on 16 vCPUs (AMD EPYC, Intel Xeon).", "rev-vdW-DF2 test for spin in VASP (52 atoms): 1,137 s on 16 vCPUs (AMD EPYC).", "rev-vdW-DF2 test for spin, force constants of a guest, and single point without it in VASP, 7 runs (55 atoms): 2,447 to 6,391 s each on 16 vCPUs (AMD EPYC, Intel Xeon).", "rev-vdW-DF2 search for a saddle in VASP, with the learned potential PET-MAD choosing the steps, 8 runs (55 atoms): 1,278 to 4,131 s each on 16 vCPUs (AMD EPYC, Intel Xeon).", "rev-vdW-DF2 relaxations from a saddle's two sides in VASP, with the learned potential PET-MAD choosing the steps, 4 runs (55 atoms): 2,712 to 8,152 s each on 16 vCPUs (AMD EPYC, Intel Xeon).", "rev-vdW-DF2 band between two minima in VASP, with the learned potential PET-MAD choosing the steps, 2 runs (55 atoms): 9,541 to 10,251 s each on 32 vCPUs (AMD EPYC).", "rev-vdW-DF2 relaxation of a molecule, and its single points in four functionals, in VASP, 2 runs (2 atoms): 132 to 278 s each on 16 vCPUs (AMD EPYC, Intel Xeon)."]}